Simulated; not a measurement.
{"formula": "Cs4GeSe4", "space_group": "P4_2/nmc", "property": "orbital make-up of the electronic states", "method": {"name": "r²SCAN+rVV10, with Löwdin's projections of the states", "program": "our DFT code", "known_error": "In our tests on 61 crystals, our DFT code and VASP agreed within 0.05 eV on a centre and 1 point on a share nine times in ten, but another choice of orbitals often changes a share by 10 to 60% of itself, and typically moves a centre by 0.1 eV, or by 0.3 for an early metal's d and 0.7 for a metal's p."}, "notes": ["Our DFT code projects the states on free atoms' orbitals, made orthogonal by Löwdin's method, and our own script averages over energy, so counts and shares are approximate.", "A shell's centre is the mean energy of the middle 80% of its filled states, over all its element's atoms, and its marks are the means around their 10% and 90% points. Its count includes its share of the bonds, so a formally empty shell has one too.", "Energies are from the valence-band top, and states are counted down to −17 eV. A shell may have gaps between its marks, so its centre is a mean and needn't be a level. Weight in a distant band can pull a mark far out, and the centre too.", "The shares of the highest filled and the lowest empty state are means over any states that are degenerate with them. Those within 0.3 eV can differ, since a flatter band nearby can outweigh that state.", "The rest of the states lies in shells that aren't named, such as most elements' outer s, or in no orbital, as between the atoms. At the lowest empty state it is so large that the named shells are a poor description. Most metals' empty p shells aren't projected on, so their neighbours' counts and shares take in part of that weight.", "The empty d shell of Cs isn't projected on, so the other atoms' shares take in part of that weight.", "These states are calculated without spin–orbit coupling, which would split Cs 5p and Se 4p.", "The remaining notes are on the crystal's structure and ground state.", "The gap in r²SCAN+rVV10 is typically 20 to 30% too narrow, by our tests."], "caution": "The crystal's structure or ground state is in some doubt; see the notes after the results.", "values": {"filled_shells": {"Cs 5p": {"electrons_per_atom": 6.0, "centre_eV": -8.11, "lower_mark_eV": -8.4, "upper_mark_eV": -7.9}, "Ge 4s": {"electrons_per_atom": 1.3, "centre_eV": -8.97, "lower_mark_eV": -12.9, "upper_mark_eV": -6.6}, "Ge 4p": {"electrons_per_atom": 2.3, "centre_eV": null, "lower_mark_eV": null, "upper_mark_eV": -2.7}, "Se 4p": {"electrons_per_atom": 5.0, "centre_eV": -1.05, "lower_mark_eV": -3.6, "upper_mark_eV": -0.1}}, "shares_within_0.3_eV_of_the_valence_band_top_percent": {"Se 4p": 96, "the rest": 4}, "shares_within_0.3_eV_of_the_conduction_band_bottom_percent": {"Se 4p": 43, "Ge 4s": 26, "the rest": 31}, "shares_of_the_highest_filled_state_percent": {"Se 4p": 97, "the rest": 3}, "shares_of_the_lowest_empty_state_percent": {"Se 4p": 26, "Ge 4s": 12, "the rest": 63}}, "structure": {"origin_choice": 2, "cell": {"a": 9.894, "c": 7.351}, "sites": [["Cs", "8g", 0.25, 0.0291, 0.5898], ["Ge", "2a", 0.75, 0.25, 0.75], ["Se", "8g", 0.25, 0.5495, 0.0732]], "relaxed_in": "r²SCAN+rVV10", "starting_structure": "a calculated one from the Alexandria database"}, "ground_state": {"method": "r²SCAN+rVV10", "program": "our DFT code", "energy_above_hull_meV_per_atom": 16, "magnetic_order": "none"}, "notes_on_the_results": {"notes": ["Part of Ge 4p lies far down, among the s bands, which pull its lower mark down to −11.6 eV, and can pull its centre too, which comes out at −5.01 eV, so neither is given as a value.", "The highest energy at which Cs 5p holds most of the states is −7.90 eV, and the next band begins 1.15 eV above that.", "The remaining notes are on the crystal's structure and ground state.", "The crystal lies 16 meV per atom above another structure of this formula, one built by analogy with a form of Cs₄SiSe₄, in space group P-43n."]}, "run_times": {"this_property": ["Our DFT code, r²SCAN+rVV10 single point with density of states (18 atoms, 36 k-points, 288-point k-mesh for the density of states): 32 s on 16 vCPUs (AMD EPYC)."]}}